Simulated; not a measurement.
{"formula": "RaBe(PO4)F", "space_group": "Cc", "property": "electric field gradients and quadrupole couplings", "method": {"name": "r²SCAN", "program": "dft", "known_error": "In our tests on 74 crystals, 83 quadrupole couplings of various elements lay typically 10% from the measured ones, and within 25% four times in five, though small ones can be far off."}, "notes": ["The gradients are for atoms at rest. Vzz is the tensor's principal value of largest size. A coupling is the size of eQVzz/h, for the isotope's tabulated quadrupole moment Q (Stone, IAEA, INDC(NDS)-0833, 2021). A site's number counts its element's sites in the structure's order.", "We haven't compared a gradient at Ra with measurement, so the known error doesn't cover it.", "The values leave out spin–orbit coupling.", "The remaining notes are on the crystal's structure and ground state.", "Nearly all the compounds of Ra from which the hull is built are copies of like elements' compounds, so a missing competing phase is likelier than usual.", "The gap in r²SCAN is typically 20 to 30% too narrow, by our tests."], "caution": "Some of these results are doubtful; see the notes after them.", "structure": {"cell": {"a": 7.007, "b": 7.02, "c": 9.157, "beta": 112.26}, "sites": [["Ra", "4a", 0, 0.1262, 0], ["Be", "4a", 0.0915, 0.3873, 0.6654], ["P", "4a", 0.4276, 0.1395, 0.835], ["O", "4a", 0.0828, 0.2074, 0.3406], ["O", "4a", 0.212, 0.1844, 0.7088], ["O", "4a", 0.4031, 0.1244, 0.9956], ["O", "4a", 0.4978, 0.0571, 0.2968], ["F", "4a", 0.2442, 0.4557, 0.1557]], "relaxed_in": "r²SCAN", "starting_structure": "a guess, made by putting other elements into another crystal's structure, with its cell estimated from like compounds, by learned potentials and a fit to DFT's volumes"}, "values": {"sites": {"Ra": {"Vzz_1e21_V_per_m2": 12.1, "asymmetry": 0.82}, "Be": {"Vzz_1e21_V_per_m2": 0.071, "asymmetry": 0.38, "isotope": "9Be", "quadrupole_coupling_size_MHz": 0.091, "highest_NQR_line_MHz": 0.047}, "P": {"Vzz_1e21_V_per_m2": -1.7, "asymmetry": 0.03}, "O1": {"Vzz_1e21_V_per_m2": 7.51, "asymmetry": 0.04, "Vzz_axis": "towards a neighbouring P", "isotope": "17O", "quadrupole_coupling_size_MHz": 4.65, "highest_NQR_line_MHz": 1.39}, "O2": {"Vzz_1e21_V_per_m2": 8.97, "asymmetry": 0.21, "Vzz_axis": "towards a neighbouring P", "isotope": "17O", "quadrupole_coupling_size_MHz": 5.55, "highest_NQR_line_MHz": 1.65}, "O3": {"Vzz_1e21_V_per_m2": 8.74, "asymmetry": 0.2, "Vzz_axis": "along c (towards a neighbouring P)", "isotope": "17O", "quadrupole_coupling_size_MHz": 5.41, "highest_NQR_line_MHz": 1.61}, "O4": {"Vzz_1e21_V_per_m2": 9.09, "asymmetry": 0.18, "Vzz_axis": "towards a neighbouring P", "isotope": "17O", "quadrupole_coupling_size_MHz": 5.63, "highest_NQR_line_MHz": 1.68}, "F": {"Vzz_1e21_V_per_m2": 4.91, "asymmetry": 0.08}}}, "ground_state": {"method": "r²SCAN", "program": "dft", "energy_above_hull_meV_per_atom": 0, "magnetic_order": "none"}, "notes_on_the_results": {"notes": ["By Löwdin's projections, O2's p orbital along the axis of Vzz holds 1.53 electrons, and the two across it 1.77 each on average; O3's p orbital along the axis of Vzz holds 1.53 electrons, and the two across it 1.77 each on average; O4's p orbital along the axis of Vzz holds 1.53 electrons, and the two across it 1.77 each on average. These counts move charge from anions to cations, so they compare only between sites with like neighbours, and to about 0.03 electron. In our tests such counts followed large changes of a gradient, but not always those of about 10%.", "Where the asymmetry is near 1, Vzz's sign and axis say little."]}, "run_times": {"this_property": ["r²SCAN single point with electric field gradients (16 atoms, 192 k-points): 16 s on 16 vCPUs (Intel Xeon).", "r²SCAN single point (16 atoms, 192 k-points): 27 s on 16 vCPUs (Intel Xeon).", "Together these used 11 vCPU-minutes."]}}